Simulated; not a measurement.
{"formula": "TaW", "space_group": "Cmmm", "property": "electron–phonon coupling and superconductivity", "method": {"name": "Harmonic phonons and their coupling to the electrons by linear response in PBEsol, with spin–orbit coupling, and then the isotropic Eliashberg equations, with an assumed μ* of 0.13, the conventional value (arXiv:cond-mat/9604124), which we take at the phonons' root mean square energy", "program": "dft", "known_error": "In our tests on 11 heavy superconductors it gave 0.4 to 3.4 times the measured transition temperatures, and typically 0.8 times."}, "notes": ["The mesh of phonons stands for a supercell 11 Å wide. The electrons' smearing of 0.4 eV, with which the phonons were calculated, can hide a weak charge-density wave. For the sums over the Fermi surface, the phonons and their coupling were interpolated onto a much denser mesh.", "A transition temperature of zero means that none was found down to 0.1 K.", "Our own script gets the gap at 0 K, which is Δ and not 2Δ, from the isotropic transition by Mitrović's fit, the coherence length from that gap, and the penetration depth from λ and the plasma energy, as means over directions for a crystal without defects.", "It's in PBEsol since the DFT code's linear response in r²SCAN doesn't take spin–orbit coupling."], "caution": "Some of these results are doubtful; see the notes after them.", "values": {"electron_phonon_coupling_lambda": 0.38, "lambda_by_the_element_that_moves": {"Ta": 0.19, "W": 0.19}, "three_lowest_branches_share_of_lambda_percent": 62, "most_strongly_coupled_share_of_the_zone_that_gives_half_of_lambda_percent": 36, "superconducting_temperature_K": 0.19, "superconducting_temperature_at_other_mu_star_K": {"0.10": 0.5, "0.16": 0}, "superconducting_temperature_anisotropic_K": 0.24, "superconducting_temperature_by_mcmillans_formula_K": 0.22, "superconducting_temperature_by_allen_and_dynes_formula_K": 0.22, "superconducting_gap_meV": 0.029, "london_penetration_depth_nm": 30, "coherence_length_nm": 3700, "sommerfeld_coefficient_with_phonon_enhancement_mJ_per_K2_per_mol_of_formula_units": 5.1, "states_of_both_spins_at_fermi_level_per_eV_per_atom": 0.78, "plasma_energy_eV": 7.6, "root_mean_square_fermi_speed_1e6_m_per_s": 0.69, "coupling_weighted_logarithmic_mean_phonon_energy_meV": 16, "coupling_weighted_root_mean_square_phonon_energy_meV": 18, "lambda_times_mean_square_phonon_energy_meV2": 120, "phonon_energy_below_which_half_of_lambda_lies_meV": 17, "highest_phonon_energy_meV": 26}, "structure": {"cell": {"a": 3.226, "b": 4.607, "c": 4.518}, "sites": [["Ta", "2a", 0, 0, 0], ["W", "2c", 0.5, 0, 0.5]], "relaxed_in": "r²SCAN", "starting_structure": "a calculated one from the Materials Project"}, "ground_state": {"method": "r²SCAN", "program": "dft", "energy_above_hull_meV_per_atom": 46, "magnetic_order": "none"}, "notes_on_the_results": {"notes": ["The values aren't for the structure given, but for the one to which it relaxes again in PBEsol without spin–orbit coupling, where its volume is 1.8% smaller.", "The anisotropic transition temperature is from equations that let the gap vary over the Fermi surface, and follow the density of states away from the Fermi level. At a quarter of that temperature, the middle 90% of the states at the Fermi level have gaps of 0.023 to 0.047 meV, a spread of 70% of their mean. With a transition under 1 K, that spread is unsure, and isn't among the values.", "With an eighth of the points on the mesh for the Fermi surface, λ comes out 1% higher, and the transition within 0.1 K. The full mesh's density of states is within 3% of the converged one. The phonons' own mesh wasn't refined.", "The remaining notes are on the crystal's structure and ground state.", "The crystal lies 46 meV per atom above another structure of this formula, one from OQMD in space group Imma."]}, "run_times": {"this_property": ["PBEsol single point (2 atoms, 256 k-points): 5 s on 4 vCPUs (AMD EPYC).", "PBEsol relaxation, 2 runs (2 atoms): 13 s (2,916 k-points, 5 steps) and 29 s (6,912 k-points, 6 steps) on 4 vCPUs (AMD EPYC).", "PBEsol+SOC DFPT electron–phonon coupling with its ground state, Boltzmann resistivity and Eliashberg equations (2 atoms, 864 k-points, 32-point q-mesh, 16,384-point fine k- and q-mesh): 25 min on 60 vCPUs (Intel Xeon).", "Together these used 25 vCPU-hours."]}}